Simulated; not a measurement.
{"material": "HfO2 with Tb on 6.25% of the cation sites and compensating vacancies on 1.56% of the O sites, stress-free", "series": ["HfO2 with 2 X on cation sites and 1 anion vacancy, in a cell of 32 formula units, stress-free: the element X changes", "Fluorite oxides with 2 Tb on cation sites and 1 anion vacancy, in a cell of 32 formula units, stress-free: the host changes", "HfO2 with 2n Tb on cation sites and n anion vacancies, in a cell of 32 formula units, stress-free: the number n changes"], "method": "Plane-wave PAW DFT in our DFT code, with static nuclei, in a neutral periodic cell of 32 formula units, Hf30Tb2O63. Structures were searched with the learned potential PET-MAD, which also proposed the steps, and relaxed on r²SCAN+rVV10's forces at the k-point (¼, ¼, ¼). Values in r²SCAN, PBEsol and LDA are each relaxed again in that functional, on its own lattice, and HSE06's are single points on the r²SCAN+rVV10 structures. Energies, gaps and charges are taken on four k-points that include Γ, after a search for lower electronic states, which also tries spin in the main method, and in the others if the gap is narrow. A gap is between the last filled and the first empty level there, a defect's included. The smooth cutoff is centred at 570 eV, or 510 eV in HSE06. The cell's edges are free and its angles held, but for the monoclinic phase's own. The polar phase's long axis is a, its polar and spacer layers alternate along b, and its polar axis is c. Space groups are those of the pure oxides. Each phase was tested for a plateau by relaxing its atoms further, towards 0.001 eV/Å, and then its cell if they moved, and any fall of over 0.5 meV per formula unit was kept. The cations are in one fixed quasi-random arrangement. The 4f shell of Tb is held in the core. Coordinations are Hoppe's effective ones, with their weighted bond lengths. PET-MAD tried each compensating vacancy or guest anion on each site in turn, separately in each stress-free phase. The search for the tetragonal phase leans against forms in which Hf and Zr lose their eighth bond, and of two searches for a sevenfold phase, one that keeps it whole is preferred to one that half collapses. Two cells' levels are lined up by the mean electrostatic potential at their O atoms. There is no vibrational, surface or interface energy.", "known_errors": ["The checks against measurements give mean differences, for r²SCAN+rVV10 unless another method is named. Our marks were set beforehand. A value's is in brackets, and changes between compositions or stresses have to be within 50% of their size, with 80% going the right way.", "The polar phase's lattice constants, against measured ones of HfO2 with Ce, Y or Zr and of ZrO2: 0.6% off on 16 values (mark 1%). This met our marks.", "The HSE06 gap, against a film of Hf0.5Zr0.5O2: 6% too high on 1 value (mark 10%). This met our marks.", "The tetragonal phase's energy over the monoclinic's at 0 K, against the heats of that change in hot HfO2 and ZrO2: 28% too high on 2 values (mark 30%); the change is 98% off. This missed our marks.", "Whether the dopants with which one lab found a high remanent polarisation (Y, La, Sr, Ba, Nd, Sm and Er) favour polar over monoclinic HfO2, at 6.25%, more than those with a low one (Al, Ga, In, Mg, Co and Ni): 42 of 42 pairs go the right way. This met our marks. The order within either group wasn't tested.", "Which way HfO2's phases move with more Y, Sr, Ba, Mg or Ce, against experiment: 5 of 6 go the right way. This met our marks. The wrong one is Mg's.", "Other dopants weren't checked, nor the effects of vacancies or strain.", "VASP's r²SCAN+rVV10 differs by 6% on 23 energies (of 36 meV per formula unit on average).", "In undoped crystals, on 33 energies (of 47 meV per formula unit on average), the differences from the RPA are 6% for r²SCAN+rVV10, 33% for r²SCAN, 13% for PBEsol, 35% for LDA and 50% for HSE06.", "A doped cell's stress-free phases are searched twice, the second time harder. So a lower form may remain.", "Another quasi-random arrangement of the dopants changed 84 energies between phases by 24% on average, and 28 meV per formula unit at most."], "doubts": ["Some of these results are doubtful; see the notes after them."], "energy_over_the_polar_phase_meV_per_formula_unit": {"monoclinic (P2₁/c)": {"r²SCAN+rVV10": -31.5, "r²SCAN": -50.1, "PBEsol": -49.0, "LDA": -36.3, "HSE06": -60.5, "methods_agree_on_the_sign": "yes"}, "antipolar orthorhombic (Pbca)": {"r²SCAN+rVV10": -15.3, "r²SCAN": -12.7, "PBEsol": -11.2, "LDA": -10.8, "HSE06": -10.0, "methods_agree_on_the_sign": "yes"}, "tetragonal (P4₂/nmc)": {"r²SCAN+rVV10": 40.1, "r²SCAN": 38.1, "PBEsol": 36.7, "LDA": 25.0, "HSE06": 38.0, "methods_agree_on_the_sign": "yes"}, "non-polar orthorhombic (Pbcn)": {"r²SCAN+rVV10": 88.4, "r²SCAN": 48.2, "PBEsol": 84.4, "HSE06": 30.3, "methods_agree_on_the_sign": "yes among these, but there is no value in LDA"}}, "lowest_of_these": {"r²SCAN+rVV10": "monoclinic", "r²SCAN": "monoclinic", "PBEsol": "monoclinic", "LDA": "monoclinic", "HSE06": "monoclinic"}, "r²SCAN+rVV10_over_the_polar_phase_in_two_other_quasi_random_arrangements_searched_once_meV_per_formula_unit": [{"monoclinic": -36.0, "antipolar": -21.4, "tetragonal": 34.1, "Pbcn": 72.1}, {"monoclinic": -32.6, "antipolar": -15.4, "tetragonal": 37.4, "Pbcn": 79.3}], "changes": {"from": "HfO2, stress-free", "the monoclinic (P2₁/c) phase's energy over the polar phase's, in meV per formula unit": {"r²SCAN+rVV10": 12.7, "r²SCAN": 11.6, "PBEsol": 11.8, "LDA": 13.3, "HSE06": 8.8, "methods_agree_on_the_sign": "yes"}, "the antipolar orthorhombic (Pbca) phase's energy over the polar phase's, in meV per formula unit": {"r²SCAN+rVV10": 4.5, "r²SCAN": 3.3, "PBEsol": 5.5, "LDA": 7.8, "HSE06": 3.4, "methods_agree_on_the_sign": "yes"}, "the tetragonal (P4₂/nmc) phase's energy over the polar phase's, in meV per formula unit": {"r²SCAN+rVV10": -41.2, "r²SCAN": -44.6, "PBEsol": -38.6, "LDA": -43.3, "HSE06": -39.2, "methods_agree_on_the_sign": "yes"}, "the non-polar orthorhombic (Pbcn) phase's energy over the polar phase's, in meV per formula unit": {"r²SCAN+rVV10": 22.5, "r²SCAN": 27.8, "PBEsol": 21.8, "HSE06": 34.4, "methods_agree_on_the_sign": "yes among these, but there is no value in LDA"}, "the polar phase's gap, in eV": {"r²SCAN+rVV10": -1.18, "r²SCAN": -1.1, "PBEsol": -0.98, "LDA": -1.01, "HSE06": -1.23, "methods_agree_on_the_sign": "yes"}, "the polar phase's last filled and first empty levels, in eV": {"HSE06": [0.01, -1.22]}}, "phases": {"polar orthorhombic (Pca2₁)": {"search": "PET-MAD relaxed 91 starts, of which 91 kept this phase, and r²SCAN+rVV10 refined 18.", "r²SCAN+rVV10": {"a_b_c_A": [5.249, 5.035, 5.075], "volume_per_cation_site_A3": 33.53, "by_element": {"Tb": {"coordination": 6.4, "bond_A": 2.278, "bader_charge_e": 2.19}, "Hf": {"coordination": 6.7, "bond_A": 2.129, "bader_charge_e": 2.73}, "O": {"coordination": 3.4, "bond_A": 2.133, "bader_charge_e": -1.37}}, "mean_anion_shifts_from_fluorite_A": {"tetragonal_along_a": 0.344, "polar_along_c": 0.274, "antipolar_along_c": 0.274}, "rms_shift_from_the_pure_phase_A": 0.1}, "r²SCAN": {"a_b_c_A": [5.266, 5.048, 5.091]}, "PBEsol": {"a_b_c_A": [5.245, 5.035, 5.072]}, "LDA": {"a_b_c_A": [5.198, 4.994, 5.028]}, "gap_eV": {"r²SCAN+rVV10": 3.8, "r²SCAN": 3.88, "PBEsol": 3.4, "LDA": 3.36, "HSE06": 4.91}, "lowest_sites_found": [{"what": "anion vacancy", "bonded_sites": ["Hf", "Hf", "Tb"], "nearest_dopant_A": 2.0}]}, "monoclinic (P2₁/c)": {"search": "PET-MAD relaxed 91 starts, of which 91 kept this phase, and r²SCAN+rVV10 refined 14.", "r²SCAN+rVV10": {"a_b_c_A": [5.296, 5.132, 5.191], "angles_deg": [90.0, 90.0, 99.2], "volume_per_cation_site_A3": 34.81, "by_element": {"Tb": {"coordination": 6.8, "bond_A": 2.281, "bader_charge_e": 2.2}, "Hf": {"coordination": 6.6, "bond_A": 2.123, "bader_charge_e": 2.72}, "O": {"coordination": 3.4, "bond_A": 2.13, "bader_charge_e": -1.36}}}, "r²SCAN": {"a_b_c_A": [5.324, 5.153, 5.192], "angles_deg": [90.0, 90.0, 99.4]}, "PBEsol": {"a_b_c_A": [5.3, 5.135, 5.186], "angles_deg": [90.0, 90.0, 99.5]}, "LDA": {"a_b_c_A": [5.246, 5.088, 5.15], "angles_deg": [90.0, 90.0, 99.5]}, "gap_eV": {"r²SCAN+rVV10": 4.28, "r²SCAN": 4.35, "PBEsol": 3.82, "LDA": 3.75, "HSE06": 5.41}, "last_filled_and_first_empty_levels'_shifts_from_the_polar_phase_eV": {"HSE06": [0.05, 0.55]}, "lowest_sites_found": [{"what": "anion vacancy", "bonded_sites": ["Hf", "Hf", "Hf"], "nearest_dopant_A": 3.6}]}, "antipolar orthorhombic (Pbca)": {"search": "PET-MAD relaxed 91 starts, of which 91 kept this phase, and r²SCAN+rVV10 refined 14.", "r²SCAN+rVV10": {"a_b_c_A": [5.238, 5.026, 5.072], "volume_per_cation_site_A3": 33.38, "by_element": {"Tb": {"coordination": 6.9, "bond_A": 2.303, "bader_charge_e": 2.21}, "Hf": {"coordination": 6.7, "bond_A": 2.128, "bader_charge_e": 2.73}, "O": {"coordination": 3.4, "bond_A": 2.133, "bader_charge_e": -1.37}}}, "r²SCAN": {"a_b_c_A": [5.248, 5.042, 5.088]}, "PBEsol": {"a_b_c_A": [5.234, 5.025, 5.07]}, "LDA": {"a_b_c_A": [5.192, 4.983, 5.025]}, "gap_eV": {"r²SCAN+rVV10": 4.43, "r²SCAN": 4.49, "PBEsol": 3.92, "LDA": 3.89, "HSE06": 5.54}, "last_filled_and_first_empty_levels'_shifts_from_the_polar_phase_eV": {"HSE06": [-0.12, 0.5]}, "lowest_sites_found": [{"what": "anion vacancy", "bonded_sites": ["Hf", "Hf", "Hf", "Hf"], "nearest_dopant_A": 4.1}]}, "tetragonal (P4₂/nmc)": {"search": "PET-MAD relaxed 107 starts, of which 106 kept this phase, and r²SCAN+rVV10 refined 18.", "r²SCAN+rVV10": {"a_b_c_A": [5.156, 5.068, 5.078], "volume_per_cation_site_A3": 33.17, "by_element": {"Tb": {"coordination": 7.8, "bond_A": 2.332, "bader_charge_e": 2.22}, "Hf": {"coordination": 6.7, "bond_A": 2.141, "bader_charge_e": 2.74}, "O": {"coordination": 3.4, "bond_A": 2.151, "bader_charge_e": -1.37}}, "rms_shift_from_the_pure_phase_A": 0.14, "share_of_Hf_and_Zr_with_eight_bonds_of_those_that_vacancies_allow": 0.99}, "r²SCAN": {"a_b_c_A": [5.212, 5.103, 5.097]}, "PBEsol": {"a_b_c_A": [5.146, 5.065, 5.076]}, "LDA": {"a_b_c_A": [5.084, 5.022, 5.035]}, "gap_eV": {"r²SCAN+rVV10": 4.98, "r²SCAN": 4.84, "PBEsol": 4.38, "LDA": 4.29, "HSE06": 6.12}, "last_filled_and_first_empty_levels'_shifts_from_the_polar_phase_eV": {"HSE06": [-0.11, 1.1]}, "lowest_sites_found": [{"what": "anion vacancy", "bonded_sites": ["Hf", "Hf", "Hf", "Hf"], "nearest_dopant_A": 4.0}]}, "non-polar orthorhombic (Pbcn)": {"search": "PET-MAD relaxed 91 starts, of which 91 kept this phase, and r²SCAN+rVV10 refined 13.", "r²SCAN+rVV10": {"a_b_c_A": [5.632, 4.968, 5.196], "volume_per_cation_site_A3": 36.35, "by_element": {"Tb": {"coordination": 5.6, "bond_A": 2.26, "bader_charge_e": 2.21}, "Hf": {"coordination": 5.7, "bond_A": 2.078, "bader_charge_e": 2.73}, "O": {"coordination": 2.9, "bond_A": 2.085, "bader_charge_e": -1.37}}}, "r²SCAN": {"a_b_c_A": [5.709, 4.95, 5.232]}, "PBEsol": {"a_b_c_A": [5.658, 4.96, 5.2]}, "gap_eV": {"r²SCAN+rVV10": 3.87, "r²SCAN": 3.87, "PBEsol": 3.52, "HSE06": 4.99}, "last_filled_and_first_empty_levels'_shifts_from_the_polar_phase_eV": {"HSE06": [-0.28, -0.2]}, "lowest_sites_found": [{"what": "anion vacancy", "bonded_sites": ["Hf", "Hf", "Tb"], "nearest_dopant_A": 2.0}]}}, "r²SCAN+rVV10_structure_of_the_polar_phase": {"cell_A": [[10.498, 0.0, 0.0], [0.0, 10.07, 0.0], [0.0, 0.0, 10.149]], "fractional_positions": {"Tb": "0.0114 0.0041 0.0027; 0.2364 0.5096 0.2553", "Hf": "0.0157 0.0092 0.4987; 0.9814 0.2448 0.2514; 0.9808 0.2421 0.7506; 0.0154 0.5098 0.0003; 0.0156 0.5095 0.5029; 0.9846 0.7413 0.2501; 0.9825 0.7388 0.7487; 0.2343 0.0133 0.2542; 0.2320 0.0051 0.7456; 0.2603 0.2316 0.9817; 0.2645 0.2399 0.5033; 0.2333 0.5090 0.7502; 0.2665 0.7422 0.9985; 0.2662 0.7445 0.5020; 0.5166 0.0084 0.0023; 0.5176 0.0064 0.5031; 0.5017 0.2361 0.2586; 0.4852 0.2413 0.7515; 0.5144 0.5104 0.9960; 0.5135 0.5126 0.4963; 0.4843 0.7454 0.2489; 0.4837 0.7413 0.7499; 0.7395 0.0076 0.2500; 0.7334 0.0082 0.7515; 0.7652 0.2440 0.0006; 0.7676 0.2422 0.5023; 0.7318 0.5124 0.2494; 0.7314 0.5086 0.7473; 0.7669 0.7379 0.9959; 0.7665 0.7425 0.5000", "O": "0.1440 0.1561 0.1290; 0.1168 0.1493 0.3756; 0.1310 0.1441 0.6228; 0.1222 0.1498 0.8662; 0.0624 0.4079 0.1774; 0.1767 0.4074 0.4471; 0.0631 0.4131 0.6885; 0.1884 0.4128 0.9412; 0.1267 0.6569 0.1212; 0.1154 0.6483 0.3787; 0.1340 0.6444 0.6253; 0.1166 0.6408 0.8726; 0.0700 0.9147 0.2027; 0.1886 0.9175 0.4379; 0.0650 0.9086 0.6791; 0.1906 0.9054 0.9206; 0.3854 0.1391 0.1254; 0.3721 0.1094 0.3751; 0.3849 0.1073 0.6244; 0.3683 0.0985 0.8726; 0.4165 0.3540 0.4053; 0.3150 0.3371 0.6829; 0.4282 0.3414 0.9297; 0.3874 0.6123 0.1215; 0.3729 0.6191 0.3804; 0.3817 0.6034 0.6262; 0.3666 0.6064 0.8734; 0.3214 0.8521 0.1733; 0.4334 0.8463 0.4280; 0.3195 0.8396 0.6784; 0.4387 0.8388 0.9300; 0.6375 0.1436 0.1279; 0.6215 0.1425 0.3804; 0.6346 0.1451 0.6283; 0.6126 0.1444 0.8788; 0.5513 0.4097 0.1752; 0.6737 0.4046 0.4236; 0.5637 0.4079 0.6735; 0.6790 0.4089 0.9259; 0.6329 0.6446 0.1242; 0.6169 0.6463 0.3738; 0.6308 0.6440 0.6223; 0.6176 0.6450 0.8723; 0.5672 0.9157 0.1829; 0.6846 0.9095 0.4296; 0.5663 0.9097 0.6802; 0.6832 0.9120 0.9327; 0.8786 0.1156 0.1325; 0.8672 0.1055 0.3786; 0.8834 0.1051 0.6253; 0.8585 0.1132 0.8713; 0.8102 0.3453 0.1807; 0.9289 0.3430 0.4304; 0.8156 0.3418 0.6781; 0.9344 0.3385 0.9326; 0.8807 0.6056 0.1238; 0.8647 0.6054 0.3733; 0.8806 0.6052 0.6239; 0.8648 0.5962 0.8726; 0.8213 0.8439 0.1732; 0.9331 0.8390 0.4323; 0.8142 0.8395 0.6795; 0.9286 0.8256 0.9222"}}, "notes_on_the_results": {"doubts": ["Of the Hf and Zr that could have eight bonds in the tetragonal cell, fewer keep them in r²SCAN (38%) than in r²SCAN+rVV10 (99%). So that cell has distorted there, and part of the difference between the functionals is one of structure.", "In LDA, the Pbcn phase relaxed to a structure nearer to the polar phase. It ended 0.10 Å rms from the pure polar phase, with 0 atoms over 0.7 Å from its sites, and 6% of the way to another variant of it."]}, "run_times": ["one phase's search with PET-MAD, and its r²SCAN+rVV10 relaxations in our DFT code, 20 runs (95 atoms): 429 to 3,426 s each on 8 vCPUs (AMD EPYC, AMD EPYC 9755, Intel Xeon).", "tighter r²SCAN+rVV10 relaxations of the phases in our DFT code, 15 runs (95 atoms): 63 to 230 s each on 8 vCPUs (AMD EPYC 9755).", "r²SCAN+rVV10 single points in our DFT code, with a search for lower electronic states and Bader charges (95 atoms): 2,686 s on 8 vCPUs (AMD EPYC 9755).", "the phases, bands and saddle relaxed again in r²SCAN, in our DFT code, with steps from PET-MAD (95 atoms): 2,343 s on 8 vCPUs (AMD EPYC 9755).", "tighter r²SCAN relaxations of the phases in our DFT code (95 atoms): 705 s on 8 vCPUs (AMD EPYC 9755).", "r²SCAN single points in our DFT code, with a search for lower electronic states (95 atoms): 1,178 s on 8 vCPUs (AMD EPYC 9755).", "the phases, bands and saddle relaxed again in PBEsol, in our DFT code, with steps from PET-MAD (95 atoms): 1,903 s on 8 vCPUs (AMD EPYC 9755).", "tighter PBEsol relaxations of the phases in our DFT code (95 atoms): 344 s on 8 vCPUs (AMD EPYC 9755).", "PBEsol single points in our DFT code, with a search for lower electronic states (95 atoms): 779 s on 8 vCPUs (AMD EPYC 9755).", "the phases, bands and saddle relaxed again in LDA, in our DFT code, with steps from PET-MAD (95 atoms): 2,589 s on 8 vCPUs (AMD EPYC 9755).", "tighter LDA relaxations of the phases in our DFT code (95 atoms): 255 s on 8 vCPUs (AMD EPYC 9755).", "LDA single points in our DFT code, with a search for lower electronic states (95 atoms): 719 s on 8 vCPUs (AMD EPYC 9755).", "HSE06 single points in our DFT code, with a search for lower electronic states, 2 runs (95 atoms): 80 to 82 s each on one H100.", "r²SCAN+rVV10 single points in our DFT code, with a search for lower electronic states, 3 runs (95 atoms): 300 to 520 s each on 8 vCPUs (AMD EPYC 9755)."]}